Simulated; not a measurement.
{"formula": "DyAgSi", "space_group": "P-62m", "property": "optical response and colour of a metal", "method": {"name": "r²SCAN", "program": "our DFT code", "known_error": "In our tests on 21 metals, its reflectance near 633 nm missed the measured one by 4 percentage points in the median, but by 19 to 28 in copper, TiN and AuAl₂, and in an earlier test by 38 in VN."}, "notes": ["The spectrum is that of independent particles, without local fields or spin–orbit coupling. The free electrons' damping isn't calculated, but taken as 0.1 eV. The transitions between bands are smeared by 0.1 eV, and their lifetimes, which would smooth peaks and dips, are left out.", "A reflectance is a flat surface's at normal incidence, and the colour is that of its mirror reflection in daylight. They and ε are means over polarisations. The film is free-standing and has that mean ε, and the sunlight is AM1.5G. The sphere is far smaller than the wavelength, and a value for a range is a mean over photon energy. The dip is the lowest clear local minimum from 390 to 750 nm, and its place is only rough.", "r²SCAN puts the filled d bands of Ag too high, so any transitions from them begin too low, in a true metal by some tenths of an eV. The 4f electrons of Dy are held in the core, so every transition from or to them is missing.", "The remaining notes are on the crystal's structure and ground state.", "Dy is calculated as trivalent, with its 4f electrons held in the core, so their moment and levels are left out. Its PAW file is pslibrary's, regenerated with an added f projector that was set by agreement with VASP."], "caution": "Some of these results are doubtful; see the notes after them.", "structure": {"cell": {"a": 7.018, "c": 4.181}, "sites": [["Dy", "3f", 0.4178, 0, 0], ["Ag", "3g", 0.7498, 0, 0.5], ["Si", "1a", 0, 0, 0], ["Si", "2d", "1/3", "2/3", 0.5]], "relaxed_in": "r²SCAN", "starting_structure": "a calculated one from the Materials Project"}, "values": {"unscreened_plasma_energy_of_free_electrons_eV": null, "polarisation_of_plasmon_and_onset": "none, as they are those of the mean ε", "lowest_plasmon_eV": null, "interband_onset_eV": null, "reflectance_percent": {"450 nm": 48, "550 nm": 46, "633 nm": 46, "650 nm": 47}, "permittivity_at_633_nm": {"ε1": 8.4, "ε2": 17}, "dip_in_reflectance": {"wavelength_nm": 570, "reflectance_percent": 46}, "interband_ε2": {"0.5 eV": 23, "0.75 eV": 15, "1 eV": 19, "1.25 eV": 24, "1.5 eV": 21, "2 eV": 17, "3 eV": 20, "5 eV": 7.7}, "colour_CIELAB": {"L*": 74, "a*": 0, "b*": -2, "C*": 2}, "sunlight_absorbed_by_an_opaque_piece_percent": 51, "daylight_through_a_10_nm_film_percent": 25, "width_of_hyperbolic_range_eV": 0.0, "absorption_of_a_small_sphere_in_water_um2_per_um3": {"400 to 700 nm": 11, "700 to 1350 nm": 4.0}, "mean_interband_ε2_from_800_to_2500_nm": 20}, "ground_state": {"method": "r²SCAN", "program": "our DFT code", "energy_above_hull_meV_per_atom": 0, "magnetic_order_without_4f_moments": "none"}, "notes_on_the_results": {"notes": ["In this method it is a semimetal, whose few free carriers depend on how the Fermi level is smeared. Their plasma energy comes out about 1.4 eV (1.1 across c and 1.9 along c), which is too rough to count as a value, and the plasmon gets none either.", "Up to 8 eV, the mean ε₂ of the transitions between bands has local peaks of 24 at 1.3 eV and 20 at 3.0 eV. It is already over 1 at 0.3 eV, the lowest energy that is looked at, so no onset is given.", "At 633 nm, depending on the polarisation, it reflects 47% across c and 45% along c, a contrast of 3 points by the unrounded values.", "The absorption of a small sphere of it in water has no strong, clear peak between 0.5 and 5 eV, but rises to 68 μm² per μm³ by 5 eV. The sphere's plasmon needs ε₁ near −3.5 and a small ε₂.", "From 3.61 eV to 4.23 eV, ε₁ is negative for one polarisation and positive for another, and that is the widest of several such stretches. But to count as hyperbolic it has to be larger in size than ε₂ in both, and no such range is 0.05 eV wide. Within that stretch it comes nearest at 3.75 eV, where ε is −1.1 + 10i across c and 0.95 + 9.6i along c.", "The remaining notes are on the crystal's structure and ground state.", "Learned potentials relaxed some other structures of this formula and put them higher, and DFT didn't calculate them, so one may still be lower."]}, "run_times": {"this_property": ["Our DFT code, r²SCAN single point with independent-particle optics (9 atoms, 396 k-points, 67 empty bands): 21 min on 4 vCPUs (AMD EPYC)."]}}